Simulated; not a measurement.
{"formula": "La2Cu4GaSn3", "space_group": "P-4m2", "property": "electric field gradients and quadrupole couplings", "method": {"name": "r²SCAN", "program": "dft", "known_error": "In our tests on 74 crystals, 83 quadrupole couplings of various elements lay typically 10% from the measured ones, and within 25% four times in five, though small ones can be far off."}, "notes": ["The gradients are for atoms at rest. Vzz is the tensor's principal value of largest size. A coupling is the size of eQVzz/h, for the isotope's tabulated quadrupole moment Q (Stone, IAEA, INDC(NDS)-0833, 2021). A site's number counts its element's sites in the structure's order.", "Spin–orbit coupling is left out, which can move the gradients at and beside Sn. In our tests it moved some heavy elements' by next to nothing, and Bi's in Bi₂Se₃ by over half."], "caution": "Some of these results are doubtful; see the notes after them.", "structure": {"cell": {"a": 4.414, "c": 10.594}, "sites": [["La", "2g", 0, 0.5, 0.2484], ["Cu", "1a", 0, 0, 0], ["Cu", "1b", 0.5, 0.5, 0], ["Cu", "2g", 0, 0.5, 0.6271], ["Ga", "1c", 0.5, 0.5, 0.5], ["Sn", "1d", 0, 0, 0.5], ["Sn", "2g", 0, 0.5, 0.8697]], "relaxed_in": "r²SCAN", "starting_structure": "a calculated one from the Alexandria database"}, "values": {"sites": {"La": {"Vzz_1e21_V_per_m2": 5.03, "asymmetry": 0.33, "isotope": "139La", "quadrupole_coupling_size_MHz": 25.1, "highest_NQR_line_MHz": 5.31}, "Cu1": {"Vzz_1e21_V_per_m2": -1.27, "asymmetry": 0.0, "Vzz_axis": "along c", "isotope": "63Cu", "quadrupole_coupling_size_MHz": 6.75, "highest_NQR_line_MHz": 3.37}, "Cu2": {"Vzz_1e21_V_per_m2": -1.23, "asymmetry": 0.0, "Vzz_axis": "along c", "isotope": "63Cu", "quadrupole_coupling_size_MHz": 6.53, "highest_NQR_line_MHz": 3.27}, "Cu3": {"Vzz_1e21_V_per_m2": -0.28, "asymmetry": 0.37, "Vzz_axis": "at right angles to c", "isotope": "63Cu", "quadrupole_coupling_size_MHz": 1.49, "highest_NQR_line_MHz": 0.763}, "Ga": {"Vzz_1e21_V_per_m2": -7.34, "asymmetry": 0.0, "isotope": "69Ga", "quadrupole_coupling_size_MHz": 30.4, "highest_NQR_line_MHz": 15.2}, "Sn1": {"Vzz_1e21_V_per_m2": -16.2, "asymmetry": 0.0}, "Sn2": {"Vzz_1e21_V_per_m2": 3.65, "asymmetry": 0.12}}}, "ground_state": {"method": "r²SCAN", "program": "dft", "energy_above_hull_meV_per_atom": 0, "magnetic_order": "none"}, "notes_on_the_results": {"notes": ["At Cu3, a coarser mesh of k-points changes the gradient by 16%.", "By Löwdin's projections, Cu1's d orbitals hold 9.74 electrons, and dxy + dx²−y² − (dxz + dyz)/2 − dz² is +0.02, with z along the axis of Vzz; Cu2's d orbitals hold 9.74 electrons, and dxy + dx²−y² − (dxz + dyz)/2 − dz² is +0.01, with z along the axis of Vzz; Cu3's d orbitals hold 9.71 electrons, and dxy + dx²−y² − (dxz + dyz)/2 − dz² is 0.00, with z along the axis of Vzz. These counts move charge from anions to cations, so they compare only between sites with like neighbours, and to about 0.03 electron. A positive imbalance makes Vzz more positive, but uneven p orbitals, which aren't counted, often outweigh it.", "At La, Ga, Sn1 and Sn2, a coarser mesh of k-points may change the gradient by up to a quarter, or by 0.04 × 10²¹ V/m² where it is small."]}, "run_times": {"this_property": ["r²SCAN single point with electric field gradients, 2 runs (10 atoms): 26 s (968 k-points) and 45 s (1,960 k-points) on 16 vCPUs (AMD EPYC).", "r²SCAN single point (10 atoms, 432 k-points): 69 s on 4 vCPUs (AMD EPYC).", "Together these used 24 vCPU-minutes."]}}